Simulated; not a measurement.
{"formula": "Cs2ZrBr5Cl", "space_group": "I4mm", "property": "orbital make-up of the electronic states", "method": {"name": "r²SCAN+rVV10, with Löwdin's projections of the states", "program": "our DFT code", "known_error": "In our tests on 61 crystals, our DFT code and VASP agreed within 0.05 eV on a centre and 1 point on a share nine times in ten, but another choice of orbitals often changes a share by 10 to 60% of itself, and typically moves a centre by 0.1 eV, or by 0.3 for an early metal's d and 0.7 for a metal's p."}, "notes": ["Our DFT code projects the states on free atoms' orbitals, made orthogonal by Löwdin's method, and our own script averages over energy, so counts and shares are approximate.", "A shell's centre is the mean energy of the middle 80% of its filled states, over all its element's atoms, and its marks are the means around their 10% and 90% points. Its count includes its share of the bonds, so a formally empty shell has one too.", "Energies are from the valence-band top, and states are counted down to −17 eV. A shell may have gaps between its marks, so its centre is a mean and needn't be a level. Weight in a distant band can pull a mark far out, and the centre too.", "The shares of the highest filled and the lowest empty state are means over any states that are degenerate with them. Those within 0.3 eV can differ, since a flatter band nearby can outweigh that state.", "The rest of the states lies in shells that aren't named, such as most elements' outer s, or in no orbital, as between the atoms. Most metals' empty p shells aren't projected on, so their neighbours' counts and shares take in part of that weight.", "The empty d shell of Cs isn't projected on, so the other atoms' shares take in part of that weight.", "These states are calculated without spin–orbit coupling, which would split Br 4p and Cs 5p.", "The remaining notes are on the crystal's structure and ground state.", "The gap of a halide in r²SCAN+rVV10 is typically 25 to 35% too narrow, by our tests."], "structure": {"cell": {"a": 7.586, "c": 10.707}, "sites": [["Cs", "4b", 0, 0.5, 0], ["Zr", "2a", 0, 0, 0.2479], ["Br", "2a", 0, 0, 0.4944], ["Br", "8c", 0.2456, 0.2456, 0.2503], ["Cl", "2a", 0, 0, 0.0181]], "relaxed_in": "r²SCAN+rVV10", "starting_structure": "a calculated one from the Alexandria database"}, "values": {"filled_shells": {"Cs 5p": {"electrons_per_atom": 6.0, "centre_eV": -6.5, "lower_mark_eV": -6.6, "upper_mark_eV": -6.4}, "Zr 4d": {"electrons_per_atom": 2.5, "centre_eV": null, "lower_mark_eV": null, "upper_mark_eV": -1.7}, "Br 4p": {"electrons_per_atom": 5.5, "centre_eV": -1.32, "lower_mark_eV": -2.6, "upper_mark_eV": -0.3}, "Cl 3p": {"electrons_per_atom": 5.5, "centre_eV": -2.02, "lower_mark_eV": -3.1, "upper_mark_eV": -0.8}}, "shares_within_0.3_eV_of_the_valence_band_top_percent": {"Br 4p": 97, "Cl 3p": 2, "the rest": 1}, "shares_within_0.3_eV_of_the_conduction_band_bottom_percent": {"Zr 4d": 79, "Br 4p": 13, "Cl 3p": 3, "the rest": 6}, "shares_of_the_highest_filled_state_percent": {"Br 4p": 100}, "shares_of_the_lowest_empty_state_percent": {"Zr 4d": 82, "Br 4p": 11, "the rest": 8}}, "ground_state": {"method": "r²SCAN+rVV10", "program": "our DFT code", "energy_above_hull_meV_per_atom": 2, "magnetic_order": "none"}, "notes_on_the_results": {"notes": ["Part of Zr 4d lies far down, among the s bands, which pull its lower mark down to −10.3 eV, and can pull its centre too, which comes out at −2.79 eV, so neither is given as a value.", "The highest energy at which Cs 5p holds most of the states is −6.39 eV, and the next band begins 2.85 eV above that."]}, "run_times": {"this_property": ["Our DFT code, r²SCAN+rVV10 single point with density of states (9 atoms, 5×5×5 k-mesh, 11×11×11 k-mesh for the density of states): 39 s on 16 vCPUs (Intel Xeon)."]}}